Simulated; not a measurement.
{"formula": "GaBO3", "space_group": "R-3c", "property": "quasiparticle band gap", "method": {"name": "G₀W₀ from r²SCAN, without phonons or spin–orbit coupling, but for the values that name the coupling", "program": "dft", "known_error": "In our tests on 11 crystals to which it gave over 7 eV, G₀W₀ from r²SCAN missed the measured band gap by 0.45 eV on average and by up to 0.9, and was too wide in all five oxides and too narrow in three of four fluorides."}, "notes": ["For the gap with spin–orbit coupling, each band edge is moved as the coupling moves it in r²SCAN.", "Excitons absorb light below this gap: by some tens of meV in a covalent semiconductor, by up to several tenths of an eV in an oxide, and by 1 to 4 eV where molecular ions or separate groups, such as NO₂⁻ or VO₄³⁻, hold them.", "The DFT code gives the quasiparticle levels, and our own scripts extrapolate them in plane waves and k-points and interpolate them onto a denser mesh of k-points.", "Coordinates of k are in the reciprocal axes of the conventional cell."], "caution": "Some of these results are doubtful; see the notes after them.", "values": {"band_gap_eV": 7.27, "gap_type": "direct, or nearly so", "valence_top_at": "Γ", "conduction_bottom_at": "Γ", "least_direct_gap_eV": 7.27, "numerical_error_eV": 0.06, "quasiparticle_weight_at_valence_top": 0.8, "quasiparticle_weight_at_conduction_bottom": 0.85, "gap_between_the_same_states_in_r²SCAN_eV": 5.03, "gap_between_the_same_states_with_bare_exchange_eV": 15.5, "band_gap_with_spin_orbit_eV": 7.27, "least_direct_gap_with_spin_orbit_eV": 7.27}, "structure": {"cell": {"a": 4.572, "c": 14.198}, "sites": [["Ga", "6b", 0, 0, 0], ["B", "6a", 0, 0, 0.25], ["O", "18e", 0.301, 0, 0.25]], "relaxed_in": "r²SCAN", "starting_structure": "a measured one from the Crystallography Open Database"}, "ground_state": {"method": "r²SCAN", "program": "dft", "energy_above_hull_meV_per_atom": 0, "band_gap_eV": 5.03, "magnetic_order": "none"}, "notes_on_the_results": {"notes": ["Other k-points, in another valley or along a flat band, lie so near an edge in energy that whether the gap is direct is too close to tell. Taken at face value, the valence band is 0.02 eV lower at a point near k = (0.13, 0, 0.33) than at Γ.", "On 64 k-points, with the screening and the empty bands cut off at 100 eV, G₀W₀'s gap is an unconverged 6.92 eV. Extrapolating the mesh, from 32 and 64 points, changes that by −0.01 eV. Extrapolating the basis, by runs with harder PAW files and cutoffs of up to 400 eV on a coarser mesh, and by a remainder that is fitted to higher cutoffs in small cells, changes it by +0.36 eV. The numerical error is about ±0.06 eV, mostly from the basis.", "Spin–orbit coupling changes r²SCAN's gap by under 0.02 eV."]}, "run_times": {"this_property": ["G₀W₀@r²SCAN quasiparticle energies with their ground state, 5 runs (10 atoms): from 11 s (2×2×2 k-mesh, 229 bands, 100 eV screening cutoff) to 29 s (2×2×2 k-mesh, 858 bands, 260 eV screening cutoff) on 4 vCPUs (Intel Xeon), summing to 95 s.", "G₀W₀@r²SCAN quasiparticle energies with their ground state (10 atoms, 2×2×2 k-mesh, 1,599 bands, 400 eV screening cutoff): 32 s on 16 vCPUs (Intel Xeon).", "r²SCAN single point with band energies (10 atoms, 100 k-points, bands at 9 k-points): 5 s on 4 vCPUs (Intel Xeon).", "r²SCAN+SOC single point with band energies (10 atoms, 100 k-points, with a search for the band edges over many further k-points): 8 s on 16 vCPUs (Intel Xeon).", "Together these used 17 vCPU-minutes."]}}